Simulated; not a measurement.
{"formula": "Ba2Pt2Ag", "space_group": "Immm", "property": "orbital make-up of the electronic states", "method": {"name": "r²SCAN, with Löwdin's projections of the states", "program": "our DFT code", "known_error": "In our tests on 61 crystals, our DFT code and VASP agreed within 0.05 eV on a centre and 1 point on a share nine times in ten, but another choice of orbitals often changes a share by 10 to 60% of itself, and typically moves a centre by 0.1 eV, or by 0.3 for an early metal's d and 0.7 for a metal's p."}, "notes": ["Our DFT code projects the states on free atoms' orbitals, made orthogonal by Löwdin's method, and our own script averages over energy, so counts and shares are approximate.", "A shell's centre is the mean energy of the middle 80% of its filled states, over all its element's atoms, and its marks are the means around their 10% and 90% points. Its count includes its share of the bonds, so a formally empty shell has one too.", "Energies are from the Fermi level, and states are counted down to −12 eV, or −17 for Ba 5p. A shell may have gaps between its marks, so its centre is a mean and needn't be a level. Weight in a distant band can pull a mark far out, and the centre too.", "Densities of states are of both spins, and are converged to about 5%, except beside narrow peaks and in dips. Those at the Fermi level are averaged over about 0.1 eV, so beside a steep edge they take in its tail.", "The rest of the states lies in shells that aren't named, such as most elements' outer s, or in no orbital, as between the atoms. Most metals' empty p shells aren't projected on, so their neighbours' counts and shares take in part of that weight.", "The empty d shell of Ba is projected on for the shares, and not for the counts.", "The d shell of Ba is wide enough to take in part of the neighbours' states, so its weight at the Fermi level can be too high.", "These states are calculated without spin–orbit coupling, which would split Ba 5p and Pt 5d."], "values": {"filled_shells": {"Ba 5p": {"electrons_per_atom": 6.0, "centre_eV": -13.97, "lower_mark_eV": -14.4, "upper_mark_eV": -13.4}, "Pt 5d": {"electrons_per_atom": 9.4, "centre_eV": -2.72, "lower_mark_eV": -4.1, "upper_mark_eV": -1.5}, "Ag 4d": {"electrons_per_atom": 9.9, "centre_eV": -5.02, "lower_mark_eV": -5.5, "upper_mark_eV": -3.6}}, "states_at_the_fermi_level_per_eV_per_atom": 0.32, "mean_states_per_eV_per_atom_in_ranges_from_the_fermi_level": {"−1.5 to 0 eV": 0.43, "−0.3 to 0 eV": 0.32, "0 to 0.3 eV": 0.4, "0 to 1.5 eV": 0.62}, "shares_at_the_fermi_level_percent": {"Ba 5d": 39, "Pt 5d": 21, "Ag 4d": 2, "the rest": 38}, "states_at_the_fermi_level_per_eV_per_atom_of_its_element": {"Ba 5d": 0.31, "Pt 5d": 0.17, "Ag 4d": 0.037}}, "structure": {"cell": {"a": 4.844, "b": 5.736, "c": 9.483}, "sites": [["Ba", "4i", 0, 0, 0.3059], ["Pt", "4g", 0, 0.2531, 0], ["Ag", "2b", 0, 0.5, 0.5]], "relaxed_in": "r²SCAN", "starting_structure": "a calculated one from the Alexandria database"}, "ground_state": {"method": "r²SCAN", "program": "our DFT code", "energy_above_hull_meV_per_atom": 28, "magnetic_order": "none"}, "notes_on_the_results": {"notes": ["Within 1.5 eV of the Fermi level the density of states, per eV and atom and averaged over about 0.1 eV, is highest (1.18) at the lower end of that range. Within 1.5 eV of the Fermi level it is lowest (0.20) at −0.70 eV."]}, "run_times": {"this_property": ["Our DFT code, r²SCAN single point with density of states, 2 runs (5 atoms, 8×8×8 k-mesh, 15×15×15 k-mesh for the density of states): 20 s each on 16 vCPUs (AMD EPYC).", "Of these, the runs added for the analysis of the shells (methods run: r²SCAN) used 5.3 vCPU-minutes.", "Of these, the runs added for the analysis of the Fermi level (methods run: r²SCAN) used 5.3 vCPU-minutes.", "A calculation may also rest on runs that weren't added for it."]}}